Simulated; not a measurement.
{"formula": "SrMgTe2", "space_group": "R-3m", "property": "infrared spectrum", "method": {"name": "r²SCAN+rVV10, from the harmonic vibrations at Γ and the Born charges, with the response to a field in r²SCAN", "program": "our DFT code", "known_error": "In our tests of r²SCAN on 200 measured infrared and Raman lines of 41 crystals, half of the frequencies were within 1.6% and nine in ten within 7%, soft ones worst, but no intensity was compared with a measurement."}, "notes": ["By symmetry, the optical modes are A1g + Eg, seen in Raman spectra alone; and 2A2u + 2Eu, seen in infrared spectra alone.", "Only a few kinds of bond are examined in naming a mode's motion, so it may also stretch others.", "The lines are at their harmonic, transverse frequencies. Stability away from Γ wasn't calculated. Intensities are areas, averaged over directions and for a mole of the formula as it's written. A relative one has the largest as 100, and is null where symmetry forbids the line. Brackets give the direction of the field that is absorbed. Only the main shares of the kinetic energy are given.", "The values leave out spin–orbit coupling.", "The remaining notes are on the crystal's structure and ground state.", "The gap in r²SCAN+rVV10 is typically 20 to 30% too narrow, by our tests.", "With spin–orbit coupling a gap in r²SCAN+rVV10 is usually too narrow, so it needn't be nearer the real one than the gap without."], "structure": {"cell": {"a": 4.443, "c": 21.936}, "sites": [["Sr", "3a", 0, 0, 0], ["Mg", "3b", 0, 0, 0.5], ["Te", "6c", 0, 0, 0.2395]], "relaxed_in": "r²SCAN+rVV10", "starting_structure": "a calculated one from the Alexandria database"}, "values": {"infrared_active_lines": 4, "strongest_line_cm-1": 149, "its_intensity_km_per_mol": 845, "total_intensity_km_per_mol": 1264, "highest_polar_longitudinal_frequency_cm-1": 244, "lines": [{"frequency_cm-1": 83, "symmetry": "Eg", "relative_intensity": null, "raman_active": true, "kinetic_energy": "Te 100%"}, {"frequency_cm-1": 108, "symmetry": "Eu (⊥ c)", "relative_intensity": 5, "raman_active": false, "kinetic_energy": "Sr 73%, Te 15%"}, {"frequency_cm-1": 121, "symmetry": "A1g", "relative_intensity": null, "raman_active": true, "kinetic_energy": "Te 100%"}, {"frequency_cm-1": 127, "symmetry": "A2u (∥ c)", "relative_intensity": 32, "raman_active": false, "kinetic_energy": "Sr 63%, Te 30%"}, {"frequency_cm-1": 149, "symmetry": "Eu (⊥ c)", "relative_intensity": 100, "raman_active": false, "kinetic_energy": "Mg 81%, Te 15%", "motion": "stretches Mg–Te"}, {"frequency_cm-1": 220, "symmetry": "A2u (∥ c)", "relative_intensity": 13, "raman_active": false, "kinetic_energy": "Mg 86%", "motion": "stretches Mg–Te"}]}, "ground_state": {"method": "r²SCAN+rVV10", "program": "our DFT code", "energy_above_hull_meV_per_atom": 57, "magnetic_order": "none"}, "repeats": [{"of": "the infrared spectrum", "report": ["Where the record gives no value, any figure that this repeat has for it isn't a value either.", "The force constants were calculated again, by displacements in VASP with r²SCAN+rVV10, on the first calculation's structure, with no atom relaxed again. The highest mode lies at 220 cm⁻¹. The line at 149 cm⁻¹ moves to 149. The strengths rest on Born charges from finite fields in VASP with r²SCAN+rVV10. The strongest line, at 149 cm⁻¹ and of symmetry Eu, has 839 km/mol for each formula unit. All the infrared modes together have 1254, or 10.03 km/mol for each Å³. The strongest has 67% of the whole spectrum's strength."]}], "notes_on_the_results": {"notes": ["The Born charges, as means over directions and each element's atoms, are 2.44 for Sr, 2.54 for Mg and −2.49 for Te."]}, "run_times": {"this_property": ["Our DFT code, r²SCAN+rVV10 finite-difference Γ-point phonons with their ground state (4 atoms, 108 k-points): 13 s on 16 vCPUs (Intel Xeon).", "Our DFT code, r²SCAN DFPT permittivity and Born charges with their ground state (4 atoms, 108 k-points, 256-point k-mesh for the density and further k-points of its own for the field's response): 35 s on 4 vCPUs (Intel Xeon).", "Together these used 5.8 vCPU-minutes."]}}